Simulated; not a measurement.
{"formula": "Ni15Zn4Sn", "space_group": "P4/mmm", "property": "relaxed structure and formation energy", "method": {"name": "r²SCAN", "program": "dft", "known_error": "On magnetic metals in our tests, it missed measured formation enthalpies by 0.08 eV per atom and volumes by 2% on average. Its competing phases and elements may have used any of our builds. Put on one zero, their energies agreed within 0.13 meV per atom in nine of ten, but about one magnetic run in fifty ended in another state."}, "notes": ["A learned potential took the relaxation's first steps, and DFT finished it. No distortion of lower symmetry was looked for, except any that an order of spins or orbitals brings, so the crystal may be unstable against one.", "The values with spin–orbit coupling rest on a further run, with no atom moved and the spins started along c. All the others leave it out.", "The hull is built from a list of measured and predicted phases of these elements, in the same method. Most of those were relaxed by a learned potential and then loosely by DFT, which in a few left the potential's cell as it was.", "In our tests the cohesive energies of 22 transition metals missed by 0.4 eV per atom on average, and a compound carries its elements' errors in proportion.", "The states at the Fermi level are averaged over about 0.1 eV.", "A label such as Ni1 counts that element's sites, in the structure's order.", "The formation energy is relative to ferromagnetic fcc Ni, hcp Zn and grey Sn.", "Our list of phases has no other structure of this formula, so none was compared.", "r²SCAN puts grey tin, the reference for Sn, about 0.1 eV per atom too far below white tin, the metal (against the real difference in Mehl et al., arXiv:2010.07168). So a metal's formation energy can be about 0.1 eV too high for each Sn atom, as our fit to measured intermetallics also finds, with a wide scatter. That changes its energy above the hull only where elemental Sn is a competing phase.", "r²SCAN can give a metal moments that are too large, or that the real one lacks, and can choose the wrong order."], "caution": "Some of these results are doubtful; see the notes after them.", "structure": {"cell": {"a": 3.585, "c": 17.642}, "sites": [["Ni", "1a", 0, 0, 0], ["Ni", "2e", 0, 0.5, 0.5], ["Ni", "2g", 0, 0, 0.2055], ["Ni", "2g", 0, 0, 0.402], ["Ni", "4i", 0, 0.5, 0.1081], ["Ni", "4i", 0, 0.5, 0.304], ["Zn", "2h", 0.5, 0.5, 0.2064], ["Zn", "2h", 0.5, 0.5, 0.402], ["Sn", "1c", 0.5, 0.5, 0]], "relaxed_in": "r²SCAN", "before_relaxation": {"source": "a calculated one from the Alexandria database", "space_group": "P4/mmm", "cell": {"a": 3.627, "c": 17.908}, "sites": [["Ni", "1a", 0, 0, 0], ["Ni", "2e", 0, 0.5, 0.5], ["Ni", "2g", 0, 0, 0.2053], ["Ni", "2g", 0, 0, 0.4017], ["Ni", "4i", 0, 0.5, 0.1077], ["Ni", "4i", 0, 0.5, 0.3039], ["Zn", "2h", 0.5, 0.5, 0.2059], ["Zn", "2h", 0.5, 0.5, 0.4019], ["Sn", "1c", 0.5, 0.5, 0]]}}, "values": {"formation_energy_eV_per_atom": -0.103, "energy_above_hull_meV_per_atom": 26, "cohesive_energy_eV_per_atom": 4.05, "band_gap_eV": 0.0, "states_at_fermi_level_per_eV_per_atom": 0.65, "unenhanced_sommerfeld_coefficient_mJ_per_K2_per_mol_of_atoms": 1.54, "density_g_per_cm3": 9.23, "volume_Å3_per_atom": 11.34, "magnetic_order": "ferromagnetic", "kind_of_order_is_decided_in_this_method": false, "net_moment_μB_per_formula_unit": 6.28, "formation_energy_with_spin_orbit_eV_per_atom": -0.103, "band_gap_with_spin_orbit_eV": 0.0, "states_at_fermi_level_with_spin_orbit_per_eV_per_atom": 0.66, "dimensions_of_bonding": 3, "is_polar": false, "nearest_neighbours_Å": {"Ni–Ni": 2.48, "Ni–Zn": 2.49, "Ni–Sn": 2.54}, "neighbours": {"Ni1": "4 Sn at 2.54 Å and 8 Ni at 2.62 Å [cuboctahedron]", "Ni2, Ni3 and Ni4": "8 Ni at 2.48 to 2.54 Å and 4 Zn at 2.49 to 2.54 Å [cuboctahedron]", "Ni5": "8 Ni (2 at 2.48, 4 at 2.54 and 2 at 2.62 Å), 2 Zn at 2.49 Å and 2 Sn at 2.62 Å [cuboctahedron]", "Ni6": "4 Zn at 2.49 Å and 8 Ni (2 at 2.49, 2 at 2.50 and 4 at 2.54 Å) [cuboctahedron]", "Zn1 and Zn2": "12 Ni at 2.49 to 2.54 Å [cuboctahedron]", "Sn": "12 Ni (4 at 2.54 and 8 at 2.62 Å) [cuboctahedron]"}, "shortest_distances_of_other_pairs_Å": {"Zn–Zn": 3.45, "Sn–Sn": 3.59, "Zn–Sn": 3.64}, "lowest_mixture_of_other_formulas": [{"formula": "Ni", "share_of_atoms": 0.475}, {"formula": "NiZn", "space_group": "P4/mmm", "share_of_atoms": 0.4, "formation_energy_eV_per_atom": -0.254, "structure_is_from": "the Materials Project"}, {"formula": "Ni3Sn2", "space_group": "Pnma", "share_of_atoms": 0.125, "formation_energy_eV_per_atom": -0.215, "structure_is_from": "the Materials Project"}], "energy_above_that_mixture_meV_per_atom": 26}, "notes_on_the_results": {"notes": ["The relaxed crystal is itself among the listed phases, one from Alexandria.", "The magnetic order is undecided, since the lowest states are too close to rank with confidence."]}, "run_times": {"relaxation_and_ground_state": ["The learned potential PET-OMat, first guess at the structure, which DFT may not use (20 atoms): 8 s on 4 vCPUs (AMD EPYC).", "r²SCAN single point, 2 runs (20 atoms): 23 s (50 k-points, spin-polarised) and 24 s (256 k-points, light settings) on 4 vCPUs (Intel Xeon).", "r²SCAN single point, 31 runs (spin-polarised): from 11 s (20 atoms, 256 k-points, light settings) to 5.3 min (40 atoms, 484 k-points) on 16 vCPUs, summing to 36 min.", "r²SCAN relaxation (20 atoms, 256 k-points, spin-polarised, 5 steps): 47 s on 16 vCPUs (Intel Xeon).", "r²SCAN single point, with its SCF unconverged, 4 runs (40 atoms, 128 k-points, spin-polarised, light settings): 4.2 to 18 min each on 16 vCPUs, summing to 54 min.", "r²SCAN single point, 10 runs (40 atoms, 128 k-points, spin-polarised, light settings): 15 to 48 min each on 32 vCPUs (Intel Xeon), summing to 4.5 h.", "r²SCAN single point, 2 runs (40 atoms, 128 k-points, spin-polarised, light settings): 4.1 to 15 min each on 16 vCPUs.", "r²SCAN single point with band energies (20 atoms, 968 k-points, bands at 124 k-points, spin-polarised): 49 s on 16 vCPUs (AMD EPYC).", "r²SCAN single point with density of states (20 atoms, 98 k-points, 784-point k-mesh for the density of states, spin-polarised): 19 s on 16 vCPUs (AMD EPYC).", "r²SCAN+SOC single point with density of states (20 atoms, 98 k-points, 784-point k-mesh for the density of states): 68 s on 16 vCPUs (AMD EPYC).", "Together these used 173 vCPU-hours."]}}